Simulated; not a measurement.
{"formula": "In2AlP3", "space_group": "I-4m2", "property": "quasiparticle band gap", "method": {"name": "G₀W₀ from r²SCAN, without phonons or spin–orbit coupling, but for the values that name the coupling", "program": "dft", "known_error": "In our tests on 16 semiconductors with heavy atoms, none an oxide, G₀W₀ from r²SCAN missed the measured band gap by 0.2 eV on average without spin–orbit coupling, and by 0.13 with it."}, "notes": ["For the gap with spin–orbit coupling, each band edge is moved as the coupling moves it in r²SCAN.", "The DFT code gives the quasiparticle levels, and our own scripts extrapolate them in plane waves and k-points and interpolate them onto a denser mesh of k-points."], "values": {"band_gap_eV": 2.2, "gap_type": "direct", "valence_top_at": "Γ", "conduction_bottom_at": "Γ", "least_direct_gap_eV": 2.2, "numerical_error_eV": 0.06, "quasiparticle_weight_at_valence_top": 0.77, "quasiparticle_weight_at_conduction_bottom": 0.79, "gap_between_the_same_states_in_r²SCAN_eV": 1.77, "gap_between_the_same_states_with_bare_exchange_eV": 7.2, "band_gap_with_spin_orbit_eV": 2.18, "least_direct_gap_with_spin_orbit_eV": 2.18}, "structure": {"cell": {"a": 4.067, "c": 17.308}, "sites": [["In", "4e", 0, 0, 0.3377], ["Al", "2a", 0, 0, 0], ["P", "2c", 0, 0.5, 0.25], ["P", "4f", 0, 0.5, 0.5737]], "relaxed_in": "r²SCAN", "starting_structure": "a calculated one, made by putting other elements into a structure from the Materials Project or the Crystallography Open Database and relaxing it with the learned potential PET-OMat"}, "ground_state": {"method": "r²SCAN", "program": "dft", "energy_above_hull_meV_per_atom": 15, "band_gap_eV": 1.77, "magnetic_order": "none"}, "notes_on_the_results": {"notes": ["On 72 k-points, with the screening and the empty bands cut off at 100 eV, G₀W₀'s gap is an unconverged 2.19 eV. Extrapolating the mesh, from 36 and 72 points, changes that by +0.03 eV. Extrapolating the basis, by runs with harder PAW files and cutoffs of up to 260 eV on a coarser mesh, and by a remainder that is fitted to higher cutoffs in small cells, changes it by −0.01 eV. The numerical error is about ±0.06 eV, mostly from the basis."]}, "run_times": {"this_property": ["G₀W₀@r²SCAN quasiparticle energies with their ground state, 6 runs (6 atoms): from 9 s (2×2×2 k-mesh, 347 bands, 100 eV screening cutoff) to 50 s (2×2×2 k-mesh, 1,397 bands, 260 eV screening cutoff) on 4 vCPUs (AMD EPYC), summing to 2.6 min.", "r²SCAN single point with band energies (6 atoms, 64 k-points, bands at 10 k-points): 7 s on 4 vCPUs (AMD EPYC).", "r²SCAN+SOC single point with band energies (6 atoms, 64 k-points, with a search for the band edges over many further k-points): 7 s on 16 vCPUs (AMD EPYC).", "Together these used 13 vCPU-minutes."]}}